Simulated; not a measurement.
{"material": "Hf₂Cu on β-Ga₂O₃(001)", "family": "contacts to zinc oxide and gallium oxide", "design": {"semiconductor": "beta-Ga2O3", "face": "(001)", "contact": "Hf2Cu"}, "name": "Hf₂Cu on β-Ga₂O₃(001)", "semiconductor": "beta-Ga2O3", "semiconductor_face": "(001)", "contact": "Hf2Cu", "contact_structure": "relaxed from COD 1524980", "contact_space_group": "I4/mmm", "spin": "none, so any magnetic order is left out", "terminating_element": null, "segregated_element": null, "method": "Periodic cells of alternating semiconductor and contact, each with two interfaces and its own orientation of the contact, which takes the strain. The learned potential PET-MAD chose each cell's endings and arrangement. The DFT code then relaxed all but the semiconductor's middle in r²SCAN (PAW, 480 eV). A barrier joins r²SCAN's Fermi level to the bulk's HSE06 band edges through the electrostatic potential in that middle. It and the interface energy are means of the cell's two interfaces. The interface energy is against the bulk semiconductor and the strained contact, whose strain energy is the learned potential's, at the chemical potentials given, which are in the middle of any range that is left free, and against the pure element for any added atoms. That with no reservoir has each cell at the potentials that favour it least, of those that the two crystals allow. A relaxation has settled once its forces are under 0.12 eV/Å and the next step promises under 0.03 eV, or once they are under 0.35 eV/Å and two steps have gained under 0.03 eV.", "check_against_measurements": {"summary": "This method failed its comparison with measurements on such contacts. Against published electron barriers of 28 contacts on ZnO and β-Ga₂O₃, it was 0.57 eV off (root mean square), and 0.28 eV too low on average. The difference between two contacts was 0.75 eV off, which is worse than the 0.25 eV of predicting none, as it makes barriers vary with the metal far more than measured ones do. Compounds and interface energies are unchecked. That comparison came before the search was made to favour stoichiometric faces, and a rerun of most of its cases was still worse than predicting none. The calculated gaps of ZnO and β-Ga₂O₃ are only 2.50 and 4.19 eV, against a measured 3.35 (as quoted in Allen's thesis, University of Canterbury, 2008) and 4.88 (as quoted by Mock et al., Physical Review B 96, 245205, 2017), so hole barriers are probably too low. So these values are this method's, and aren't known to be a real contact's.", "properties": {}}, "notes": ["every interface is clean and at 0 K; the search lets the outer 3 to 4 Å of each crystal mix, which for a reactive metal can take up most or all of the contact, as that may be only 11 Å thick", "the search is short and can miss the lowest arrangement, and the barriers have no image lowering or band bending", "the k-mesh is shifted to leave out the zone's centre, so states at a band's very edge aren't sampled; a negative barrier means that the Fermi level lies in the band, and its size is rough", "in choosing the cells, any more or less O than a stoichiometric face has was priced at whichever end of the semiconductor's range of chemical potentials favours it least"], "caution": "Some of these results are doubtful; see the notes after them.", "electron_barrier_eV": 0.02, "hole_barrier_eV": 4.16, "hse06_band_gap_eV": 4.19, "interface_energy_J_per_m2": -4.26, "interface_energy_with_no_reservoir_J_per_m2": -1.66, "values_are": "means over the cells", "cells_without_a_result": 0, "barrier_standard_error_eV": 0.22, "barrier_standard_error_is": "from the difference between a cell's two interfaces", "chemical_potentials_against_the_elements_eV": {"Ga": -2.61, "O": -1.74, "Hf": -0.12, "Cu": -0.23}, "cells": [{"contact_face": "(101)", "contact_strains_percent": [2.3, -0.5], "area_angstrom2": 37.2, "formula": "Cu8Ga32Hf21O54", "electron_barrier_eV": 0.31, "hole_barrier_eV": 3.87, "interface_energy_J_per_m2": -4.2, "rough_electron_barriers_at_the_semiconductors_upper_and_lower_faces_from_the_field_in_its_middle_eV": [-0.27, 0.89], "k_mesh": [4, 4, 1], "largest_force_eV_per_angstrom": 0.2, "relaxation_settled": true, "thickest_mixed_layer_angstrom": 1.3, "contact_atoms": 29, "contact_atoms_over_3.6_angstrom_from_the_semiconductors": 15, "structure_from_the_learned_potential": {"lattice_angstrom": [[-6.077, 0.0, 0.0], [1.519, -6.128, 0.0], [-0.141, 2.147, 39.626]], "species": ["Hf", "Hf", "Cu", "Cu", "O", "Hf", "Hf", "Hf", "O", "Hf", "O", "O", "O", "O", "Ga", "Ga", "O", "O", "Ga", "Ga", "O", "O", "O", "O", "Ga", "Ga", "O", "O", "Ga", "Ga", "O", "O", "O", "O", "Ga", "Ga", "O", "O", "Ga", "Ga", "O", "O", "O", "O", "Ga", "Ga", "O", "O", "Ga", "Ga", "O", "O", "O", "O", "Ga", "Ga", "O", "O", "Ga", "Ga", "O", "O", "O", "O", "Ga", "Ga", "O", "O", "Ga", "Ga", "O", "O", "O", "O", "Ga", "Ga", "O", "O", "Ga", "Ga", "O", "O", "O", "O", "Ga", "Ga", "O", "Ga", "Ga", "O", "Hf", "O", "O", "O", "O", "Hf", "Hf", "Hf", "Hf", "Cu", "Cu", "Hf", "Hf", "Hf", "Hf", "Cu", "Cu", "Hf", "Hf", "Hf", "Hf", "Cu", "Cu", "Hf", "Hf"], "cartesian_positions_angstrom": [[-0.308, -0.788, -15.865], [0.394, -3.82, -15.823], [-3.233, -4.901, -15.105], [-3.908, -1.583, -14.953], [-0.782, -0.929, -13.796], [-0.724, -5.604, -13.75], [-1.636, -2.762, -13.698], [-4.525, -3.535, -12.93], [-2.556, -4.644, -12.912], [-5.192, -0.384, -12.619], [0.774, -5.258, -12.156], [-3.103, -2.145, -12.037], [0.174, -2.289, -11.89], [-3.068, -6.132, -10.626], [-2.932, -2.713, -10.286], [0.067, -2.804, -10.107], [-1.459, -3.844, -10.052], [-4.445, -3.768, -9.965], [-1.636, -5.648, -9.436], [-4.432, -5.615, -9.414], [-2.914, -1.405, -8.95], [-0.012, -1.429, -8.861], [0.027, -5.464, -8.303], [-3.017, -5.512, -8.055], [-1.508, -1.314, -7.471], [-4.574, -1.292, -7.364], [-1.499, -3.226, -7.244], [-4.555, -3.2, -7.222], [0.012, -4.196, -6.826], [-3.026, -4.116, -6.755], [-0.028, -0.923, -6.295], [-3.016, -0.968, -6.318], [-3.038, -4.658, -5.049], [0.0, -4.655, -5.083], [0.0, -1.377, -4.484], [-3.038, -1.377, -4.484], [-4.557, -2.371, -4.196], [-1.519, -2.371, -4.196], [-4.557, -4.28, -3.866], [-1.519, -4.28, -3.866], [0.0, -0.043, -3.178], [-3.038, -0.043, -3.178], [-3.038, -4.115, -2.462], [0.0, -4.115, -2.462], [-3.038, -6.005, -1.775], [0.0, -6.005, -1.775], [-4.557, -1.787, -1.445], [-1.519, -1.787, -1.445], [-3.038, -2.78, -1.156], [0.0, -2.78, -1.156], [-4.557, -5.652, -0.616], [-1.519, -5.652, -0.616], [-3.038, -3.248, 0.616], [0.0, -3.248, 0.616], [-4.557, -6.119, 1.156], [-1.519, -6.119, 1.156], [-4.557, -0.985, 1.445], [-1.519, -0.985, 1.445], [-4.557, -2.894, 1.775], [-1.519, -2.894, 1.775], [-4.557, -4.785, 2.462], [-1.519, -4.785, 2.462], [-3.038, -2.729, 3.178], [0.0, -2.729, 3.178], [-3.038, -4.619, 3.866], [0.0, -4.619, 3.866], [-4.557, -0.401, 4.196], [-1.519, -0.401, 4.196], [-3.038, -1.394, 4.484], [0.0, -1.394, 4.484], [-4.561, -4.256, 5.051], [-1.514, -4.263, 5.051], [-3.051, -1.81, 6.279], [0.009, -1.79, 6.3], [-1.499, -4.766, 6.785], [-4.56, -4.743, 6.788], [-3.037, -5.642, 7.255], [0.016, -5.678, 7.264], [-1.517, -1.469, 7.425], [-4.561, -1.425, 7.467], [-1.483, -3.406, 8.092], [-4.566, -3.415, 8.14], [-3.036, -1.342, 8.764], [0.06, -1.361, 8.906], [-3.018, -3.329, 9.235], [0.014, -3.291, 9.531], [-3.1, -4.864, 10.345], [-2.404, -0.663, 10.48], [-5.611, -0.411, 10.615], [-2.224, -2.55, 10.778], [-1.596, -4.218, 11.749], [-0.872, -2.514, 13.036], [-2.805, -5.605, 13.041], [-3.731, -2.889, 13.083], [-0.174, -5.042, 13.114], [-5.213, -1.52, 13.362], [-4.465, -4.621, 13.9], [-2.222, -2.401, 14.615], [-1.449, -5.546, 14.712], [-0.397, -0.464, 15.739], [0.316, -3.247, 15.914], [-4.142, -1.277, 16.726], [-3.35, -4.336, 16.784], [-0.554, -5.226, 17.677], [-1.368, -2.149, 17.711], [-4.993, -3.082, 18.689], [-5.734, -0.108, 18.687], [-2.546, -4.089, 19.794], [-3.316, -1.019, 19.795], [0.29, -4.982, 20.671], [-0.478, -1.898, 20.706], [-4.182, -2.906, 21.783], [-3.38, -5.922, 21.844], [-1.66, -3.839, 22.752], [-2.487, -0.783, 22.798]]}, "structure_relaxed_in_r2scan": {"lattice_angstrom": [[-6.077, 0.0, 0.0], [1.519, -6.128, 0.0], [-0.108, 2.047, 39.718]], "species": ["Hf", "Hf", "Cu", "Cu", "O", "Hf", "Hf", "Hf", "O", "Hf", "O", "O", "O", "O", "Ga", "Ga", "O", "O", "Ga", "Ga", "O", "O", "O", "O", "Ga", "Ga", "O", "O", "Ga", "Ga", "O", "O", "O", "O", "Ga", "Ga", "O", "O", "Ga", "Ga", "O", "O", "O", "O", "Ga", "Ga", "O", "O", "Ga", "Ga", "O", "O", "O", "O", "Ga", "Ga", "O", "O", "Ga", "Ga", "O", "O", "O", "O", "Ga", "Ga", "O", "O", "Ga", "Ga", "O", "O", "O", "O", "Ga", "Ga", "O", "O", "Ga", "Ga", "O", "O", "O", "O", "Ga", "Ga", "O", "Ga", "Ga", "O", "Hf", "O", "O", "O", "O", "Hf", "Hf", "Hf", "Hf", "Cu", "Cu", "Hf", "Hf", "Hf", "Hf", "Cu", "Cu", "Hf", "Hf", "Hf", "Hf", "Cu", "Cu", "Hf", "Hf"], "cartesian_positions_angstrom": [[-0.338, -0.685, -15.892], [0.335, -3.738, -15.887], [-3.245, -4.553, -15.151], [-3.934, -1.653, -14.983], [-0.852, -0.856, -13.887], [-0.833, -5.577, -13.787], [-1.673, -2.67, -13.656], [-4.576, -3.431, -12.877], [-2.615, -4.693, -13.001], [-5.319, -0.318, -12.595], [0.695, -5.161, -12.366], [-3.101, -2.239, -12.025], [0.02, -2.262, -11.988], [-3.296, -6.183, -10.707], [-3.011, -2.727, -10.163], [-0.04, -2.767, -10.108], [-1.536, -3.792, -10.09], [-4.559, -3.772, -10.136], [-1.297, -5.841, -10.065], [-4.516, -5.628, -9.337], [-3.07, -1.49, -8.803], [-0.07, -1.472, -8.816], [0.084, -5.503, -8.087], [-3.093, -5.509, -8.076], [-1.542, -1.257, -7.417], [-4.542, -1.243, -7.421], [-1.525, -3.19, -7.136], [-4.56, -3.172, -7.155], [-0.0, -4.16, -6.805], [-3.043, -4.169, -6.814], [-0.0, -0.952, -6.259], [-3.038, -0.886, -6.25], [-3.04, -4.617, -5.026], [0.0, -4.618, -5.02], [0.0, -1.377, -4.484], [-3.038, -1.377, -4.484], [-4.557, -2.371, -4.196], [-1.519, -2.371, -4.196], [-4.557, -4.28, -3.866], [-1.519, -4.28, -3.866], [0.0, -0.043, -3.178], [-3.038, -0.043, -3.178], [-3.038, -4.115, -2.462], [0.0, -4.115, -2.462], [-3.038, -6.005, -1.775], [0.0, -6.005, -1.775], [-4.557, -1.787, -1.445], [-1.519, -1.787, -1.445], [-3.038, -2.78, -1.156], [0.0, -2.78, -1.156], [-4.557, -5.652, -0.616], [-1.519, -5.652, -0.616], [-3.038, -3.248, 0.616], [0.0, -3.248, 0.616], [-4.557, -6.119, 1.156], [-1.519, -6.119, 1.156], [-4.557, -0.985, 1.445], [-1.519, -0.985, 1.445], [-4.557, -2.894, 1.775], [-1.519, -2.894, 1.775], [-4.557, -4.785, 2.462], [-1.519, -4.785, 2.462], [-3.038, -2.729, 3.178], [0.0, -2.729, 3.178], [-3.038, -4.619, 3.866], [0.0, -4.619, 3.866], [-4.557, -0.401, 4.196], [-1.519, -0.401, 4.196], [-3.038, -1.394, 4.484], [0.0, -1.394, 4.484], [-4.56, -4.271, 5.028], [-1.515, -4.278, 5.033], [-3.042, -1.834, 6.253], [0.004, -1.825, 6.269], [-1.502, -4.759, 6.795], [-4.559, -4.74, 6.79], [-3.038, -5.668, 7.183], [0.015, -5.691, 7.196], [-1.514, -1.481, 7.44], [-4.56, -1.454, 7.462], [-1.502, -3.426, 8.102], [-4.556, -3.414, 8.104], [-3.037, -1.344, 8.743], [0.041, -1.341, 8.841], [-3.044, -3.334, 9.25], [-0.016, -3.263, 9.591], [-3.175, -4.858, 10.365], [-2.426, -0.661, 10.529], [-5.683, -0.393, 10.596], [-2.223, -2.545, 10.756], [-1.842, -4.161, 11.952], [-0.875, -2.526, 13.036], [-2.859, -5.819, 13.089], [-3.611, -3.122, 13.054], [-0.262, -5.032, 13.128], [-5.156, -1.678, 13.482], [-4.524, -4.803, 13.967], [-2.169, -2.551, 14.672], [-1.44, -5.663, 14.716], [-0.427, -0.596, 15.78], [0.336, -3.353, 15.934], [-4.126, -1.39, 16.734], [-3.389, -4.469, 16.873], [-0.558, -5.327, 17.728], [-1.4, -2.286, 17.793], [-4.983, -3.103, 18.676], [-5.746, -0.274, 18.656], [-2.555, -4.141, 19.867], [-3.336, -1.034, 19.841], [0.291, -5.027, 20.713], [-0.51, -1.981, 20.756], [-4.156, -2.866, 21.867], [-3.39, -5.992, 21.941], [-1.708, -3.866, 22.806], [-2.431, -0.734, 22.812]]}}, {"contact_face": "(101)", "contact_strains_percent": [2.3, -0.5], "area_angstrom2": 37.2, "formula": "Cu8Ga32Hf20O55", "electron_barrier_eV": -0.18, "hole_barrier_eV": 4.37, "interface_energy_J_per_m2": -4.36, "rough_electron_barriers_at_the_semiconductors_upper_and_lower_faces_from_the_field_in_its_middle_eV": [0.07, -0.44], "k_mesh": [4, 4, 1], "largest_force_eV_per_angstrom": 0.101, "relaxation_settled": true, "thickest_mixed_layer_angstrom": 2.8, "contact_atoms": 28, "contact_atoms_over_3.6_angstrom_from_the_semiconductors": 12, "structure_from_the_learned_potential": {"lattice_angstrom": [[-6.077, 0.0, 0.0], [1.519, -6.128, 0.0], [2.638, -0.182, 38.777]], "species": ["Hf", "Hf", "Cu", "Cu", "Hf", "O", "Hf", "Hf", "Hf", "O", "O", "O", "O", "Hf", "O", "O", "Ga", "Ga", "Ga", "Ga", "O", "O", "O", "O", "Ga", "Ga", "O", "O", "Ga", "Ga", "O", "O", "O", "O", "Ga", "Ga", "O", "O", "Ga", "Ga", "O", "O", "O", "O", "Ga", "Ga", "O", "O", "Ga", "Ga", "O", "O", "O", "O", "Ga", "Ga", "O", "O", "Ga", "Ga", "O", "O", "O", "O", "Ga", "Ga", "O", "O", "Ga", "Ga", "O", "O", "O", "O", "Ga", "Ga", "O", "O", "Ga", "Ga", "O", "O", "O", "O", "Ga", "Ga", "O", "Ga", "O", "Ga", "O", "O", "O", "O", "Hf", "Hf", "O", "O", "Hf", "Cu", "Cu", "Hf", "Hf", "Hf", "Hf", "Cu", "Cu", "Hf", "Hf", "Hf", "Hf", "Cu", "Cu", "Hf", "Hf"], "cartesian_positions_angstrom": [[-2.941, -2.782, -16.474], [-2.111, -5.828, -16.456], [-5.432, -1.518, -15.422], [-4.519, -5.061, -15.455], [-0.714, -3.947, -14.597], [-2.364, -2.733, -14.368], [-1.71, -0.81, -13.959], [-4.237, -2.883, -13.512], [-3.133, -5.924, -13.179], [-1.19, -5.114, -12.957], [-3.322, -1.321, -12.444], [-3.735, -4.317, -12.139], [-0.508, -0.394, -12.158], [0.204, -4.54, -11.538], [-1.505, -2.991, -10.968], [-5.043, -2.61, -11.212], [-3.232, -2.413, -10.705], [-0.392, -1.572, -10.662], [-1.474, -5.634, -9.492], [-4.604, -5.307, -9.176], [-3.192, -1.458, -9.068], [-0.087, -1.257, -8.875], [-2.997, -5.492, -8.074], [-0.091, -5.537, -7.927], [-4.56, -1.318, -7.535], [-1.501, -1.278, -7.405], [-4.583, -3.265, -7.378], [-1.529, -3.186, -7.337], [-3.03, -4.097, -6.801], [-0.041, -4.086, -6.761], [0.04, -1.045, -6.303], [-3.067, -1.098, -6.329], [-3.037, -4.615, -5.073], [-0.005, -4.625, -5.046], [0.0, -1.377, -4.484], [-3.038, -1.377, -4.484], [-4.557, -2.371, -4.196], [-1.519, -2.371, -4.196], [-4.557, -4.28, -3.866], [-1.519, -4.28, -3.866], [0.0, -0.043, -3.178], [-3.038, -0.043, -3.178], [-3.038, -4.115, -2.462], [0.0, -4.115, -2.462], [-3.038, -6.005, -1.775], [0.0, -6.005, -1.775], [-4.557, -1.787, -1.445], [-1.519, -1.787, -1.445], [-3.038, -2.78, -1.156], [0.0, -2.78, -1.156], [-4.557, -5.652, -0.616], [-1.519, -5.652, -0.616], [-3.038, -3.248, 0.616], [0.0, -3.248, 0.616], [-4.557, -6.119, 1.156], [-1.519, -6.119, 1.156], [-4.557, -0.985, 1.445], [-1.519, -0.985, 1.445], [-4.557, -2.894, 1.775], [-1.519, -2.894, 1.775], [-4.557, -4.785, 2.462], [-1.519, -4.785, 2.462], [-3.038, -2.729, 3.178], [0.0, -2.729, 3.178], [-3.038, -4.619, 3.866], [0.0, -4.619, 3.866], [-4.557, -0.401, 4.196], [-1.519, -0.401, 4.196], [-3.038, -1.394, 4.484], [0.0, -1.394, 4.484], [-4.556, -4.255, 5.059], [-1.519, -4.255, 5.059], [-3.042, -1.851, 6.281], [-0.0, -1.854, 6.277], [-4.558, -4.705, 6.812], [-1.516, -4.702, 6.814], [0.0, -5.69, 7.213], [-3.037, -5.674, 7.232], [-4.561, -1.484, 7.397], [-1.519, -1.492, 7.396], [-1.519, -3.382, 8.169], [-4.561, -3.398, 8.18], [-3.073, -1.298, 8.819], [0.031, -1.292, 8.807], [-3.042, -3.152, 9.556], [0.009, -3.175, 9.552], [-0.026, -5.1, 10.067], [-6.07, 0.051, 10.04], [-3.035, -5.031, 10.151], [-3.071, 0.021, 10.079], [-1.5, -2.636, 10.651], [-4.565, -2.895, 10.767], [0.178, -0.671, 11.804], [-3.26, -0.654, 11.859], [-1.539, -1.635, 12.427], [-4.533, -2.446, 12.769], [-0.279, -2.953, 13.454], [-2.696, -3.451, 12.904], [-3.198, -5.441, 13.032], [0.583, -4.652, 14.456], [-0.192, -1.009, 14.756], [-1.944, -3.33, 15.005], [-2.801, -0.385, 15.29], [-4.69, -2.499, 16.356], [-3.831, -5.426, 16.301], [-0.39, -4.589, 17.018], [-1.077, -1.476, 17.156], [-2.618, -3.532, 18.34], [-3.455, -0.522, 18.394], [0.535, -2.697, 19.246], [1.304, -5.725, 19.209], [-1.1, -4.889, 20.409], [-1.866, -1.612, 20.416], [-3.537, -3.797, 21.27], [-4.379, -0.778, 21.398]]}, "structure_relaxed_in_r2scan": {"lattice_angstrom": [[-6.077, 0.0, 0.0], [1.519, -6.128, 0.0], [2.614, -0.306, 38.81]], "species": ["Hf", "Hf", "Cu", "Cu", "Hf", "O", "Hf", "Hf", "Hf", "O", "O", "O", "O", "Hf", "O", "O", "Ga", "Ga", "Ga", "Ga", "O", "O", "O", "O", "Ga", "Ga", "O", "O", "Ga", "Ga", "O", "O", "O", "O", "Ga", "Ga", "O", "O", "Ga", "Ga", "O", "O", "O", "O", "Ga", "Ga", "O", "O", "Ga", "Ga", "O", "O", "O", "O", "Ga", "Ga", "O", "O", "Ga", "Ga", "O", "O", "O", "O", "Ga", "Ga", "O", "O", "Ga", "Ga", "O", "O", "O", "O", "Ga", "Ga", "O", "O", "Ga", "Ga", "O", "O", "O", "O", "Ga", "Ga", "O", "Ga", "O", "Ga", "O", "O", "O", "O", "Hf", "Hf", "O", "O", "Hf", "Cu", "Cu", "Hf", "Hf", "Hf", "Hf", "Cu", "Cu", "Hf", "Hf", "Hf", "Hf", "Cu", "Cu", "Hf", "Hf"], "cartesian_positions_angstrom": [[-2.834, -2.642, -16.552], [-2.081, -5.71, -16.5], [-5.416, -1.445, -15.503], [-4.502, -5.042, -15.469], [-0.816, -3.989, -14.537], [-2.272, -2.584, -14.421], [-1.482, -0.774, -14.05], [-4.212, -3.0, -13.809], [-3.086, -5.965, -13.138], [-1.12, -5.257, -12.931], [-3.618, -1.486, -12.392], [-3.694, -4.246, -12.216], [-0.44, -0.443, -12.098], [0.313, -4.548, -11.604], [-1.518, -2.994, -10.95], [-5.027, -2.872, -10.589], [-3.248, -2.448, -10.773], [-0.318, -1.665, -10.636], [-1.485, -5.657, -9.501], [-4.566, -5.391, -9.206], [-3.134, -1.457, -9.01], [-0.117, -1.253, -8.816], [-2.988, -5.492, -8.029], [-0.08, -5.486, -7.956], [-4.562, -1.31, -7.528], [-1.534, -1.255, -7.428], [-4.575, -3.231, -7.281], [-1.541, -3.16, -7.224], [-3.036, -4.113, -6.787], [-0.039, -4.087, -6.768], [0.018, -1.002, -6.275], [-3.07, -1.03, -6.293], [-3.04, -4.606, -5.031], [-0.004, -4.609, -5.022], [0.0, -1.377, -4.484], [-3.038, -1.377, -4.484], [-4.557, -2.371, -4.196], [-1.519, -2.371, -4.196], [-4.557, -4.28, -3.866], [-1.519, -4.28, -3.866], [0.0, -0.043, -3.178], [-3.038, -0.043, -3.178], [-3.038, -4.115, -2.462], [0.0, -4.115, -2.462], [-3.038, -6.005, -1.775], [0.0, -6.005, -1.775], [-4.557, -1.787, -1.445], [-1.519, -1.787, -1.445], [-3.038, -2.78, -1.156], [0.0, -2.78, -1.156], [-4.557, -5.652, -0.616], [-1.519, -5.652, -0.616], [-3.038, -3.248, 0.616], [0.0, -3.248, 0.616], [-4.557, -6.119, 1.156], [-1.519, -6.119, 1.156], [-4.557, -0.985, 1.445], [-1.519, -0.985, 1.445], [-4.557, -2.894, 1.775], [-1.519, -2.894, 1.775], [-4.557, -4.785, 2.462], [-1.519, -4.785, 2.462], [-3.038, -2.729, 3.178], [0.0, -2.729, 3.178], [-3.038, -4.619, 3.866], [0.0, -4.619, 3.866], [-4.557, -0.401, 4.196], [-1.519, -0.401, 4.196], [-3.038, -1.394, 4.484], [0.0, -1.394, 4.484], [-4.557, -4.265, 5.027], [-1.519, -4.268, 5.026], [-3.04, -1.856, 6.255], [0.004, -1.86, 6.252], [-4.559, -4.7, 6.811], [-1.515, -4.698, 6.813], [0.002, -5.703, 7.112], [-3.037, -5.686, 7.128], [-4.556, -1.487, 7.409], [-1.517, -1.502, 7.414], [-1.518, -3.373, 8.121], [-4.558, -3.384, 8.142], [-3.062, -1.289, 8.79], [0.027, -1.287, 8.776], [-3.046, -3.159, 9.568], [0.032, -3.173, 9.576], [-0.02, -5.096, 9.947], [-6.073, 0.051, 10.05], [-3.031, -5.051, 10.025], [-3.058, 0.015, 10.115], [-1.498, -2.675, 10.609], [-4.547, -2.885, 10.76], [0.134, -0.673, 11.761], [-3.21, -0.626, 11.866], [-1.537, -1.694, 12.41], [-4.475, -2.568, 12.874], [-0.275, -2.872, 13.526], [-2.615, -3.55, 12.894], [-3.319, -5.48, 13.075], [0.557, -4.72, 14.469], [-0.21, -1.05, 14.727], [-1.967, -3.372, 15.013], [-2.89, -0.441, 15.243], [-4.764, -2.549, 16.4], [-3.872, -5.461, 16.336], [-0.427, -4.671, 17.005], [-1.07, -1.446, 17.136], [-2.599, -3.574, 18.344], [-3.452, -0.562, 18.372], [0.543, -2.661, 19.293], [1.316, -5.657, 19.251], [-1.124, -4.927, 20.448], [-1.858, -1.574, 20.412], [-3.451, -3.774, 21.346], [-4.371, -0.755, 21.329]]}}, {"contact_face": "(101)", "contact_strains_percent": [5.8, -3.8], "area_angstrom2": 37.2, "formula": "Cu8Ga32Hf20O55", "electron_barrier_eV": -0.06, "hole_barrier_eV": 4.25, "interface_energy_J_per_m2": -4.22, "rough_electron_barriers_at_the_semiconductors_upper_and_lower_faces_from_the_field_in_its_middle_eV": [-0.2, 0.08], "k_mesh": [4, 4, 1], "largest_force_eV_per_angstrom": 0.157, "relaxation_settled": true, "thickest_mixed_layer_angstrom": 0.9, "contact_atoms": 28, "contact_atoms_over_3.6_angstrom_from_the_semiconductors": 14, "structure_from_the_learned_potential": {"lattice_angstrom": [[-6.077, 0.0, 0.0], [1.519, -6.128, 0.0], [0.04, 2.017, 38.176]], "species": ["Hf", "Hf", "Cu", "Cu", "Hf", "Hf", "O", "Hf", "Hf", "O", "O", "O", "O", "Ga", "Ga", "O", "O", "Ga", "Ga", "O", "O", "O", "O", "Ga", "Ga", "O", "O", "Ga", "Ga", "O", "O", "O", "O", "Ga", "Ga", "O", "O", "Ga", "Ga", "O", "O", "O", "O", "Ga", "Ga", "O", "O", "Ga", "Ga", "O", "O", "O", "O", "Ga", "Ga", "O", "O", "Ga", "Ga", "O", "O", "O", "O", "Ga", "Ga", "O", "O", "Ga", "Ga", "O", "O", "O", "O", "Ga", "Ga", "O", "O", "Ga", "Ga", "O", "O", "O", "O", "Ga", "Ga", "O", "O", "Ga", "Ga", "O", "O", "O", "O", "Hf", "Hf", "O", "O", "Hf", "Hf", "Cu", "Cu", "Hf", "Hf", "Hf", "Hf", "Cu", "Cu", "Hf", "Hf", "Hf", "Hf", "Cu", "Cu", "Hf", "Hf"], "cartesian_positions_angstrom": [[-0.016, -3.886, -15.603], [-3.061, -3.833, -15.561], [-1.557, -6.053, -14.899], [1.519, -6.205, -14.553], [-1.557, -2.18, -13.412], [-4.533, -2.13, -13.405], [-3.023, -0.59, -12.925], [-0.055, -5.06, -12.629], [-2.989, -5.032, -12.609], [0.021, -2.905, -12.028], [-3.074, -2.988, -11.965], [0.017, -5.868, -10.762], [-3.056, -5.876, -10.756], [0.001, -2.809, -10.105], [-3.043, -2.829, -10.077], [-1.511, -3.777, -9.814], [-4.57, -3.768, -9.777], [-1.518, -5.682, -9.519], [-4.561, -5.671, -9.512], [-0.004, -1.412, -8.916], [-3.037, -1.414, -8.912], [-3.036, -5.515, -8.122], [-0.004, -5.52, -8.12], [-4.558, -1.259, -7.398], [-1.52, -1.26, -7.398], [-1.52, -3.174, -7.154], [-4.557, -3.171, -7.14], [-0.001, -4.168, -6.799], [-3.038, -4.169, -6.795], [-0.001, -0.92, -6.283], [-3.039, -0.921, -6.283], [-3.038, -4.652, -5.048], [-0.001, -4.65, -5.05], [0.0, -1.377, -4.484], [-3.038, -1.377, -4.484], [-4.557, -2.371, -4.196], [-1.519, -2.371, -4.196], [-4.557, -4.28, -3.866], [-1.519, -4.28, -3.866], [0.0, -0.043, -3.178], [-3.038, -0.043, -3.178], [-3.038, -4.115, -2.462], [0.0, -4.115, -2.462], [-3.038, -6.005, -1.775], [0.0, -6.005, -1.775], [-4.557, -1.787, -1.445], [-1.519, -1.787, -1.445], [-3.038, -2.78, -1.156], [0.0, -2.78, -1.156], [-4.557, -5.652, -0.616], [-1.519, -5.652, -0.616], [-3.038, -3.248, 0.616], [0.0, -3.248, 0.616], [-4.557, -6.119, 1.156], [-1.519, -6.119, 1.156], [-4.557, -0.985, 1.445], [-1.519, -0.985, 1.445], [-4.557, -2.894, 1.775], [-1.519, -2.894, 1.775], [-4.557, -4.785, 2.462], [-1.519, -4.785, 2.462], [-3.038, -2.729, 3.178], [0.0, -2.729, 3.178], [-3.038, -4.619, 3.866], [0.0, -4.619, 3.866], [-4.557, -0.401, 4.196], [-1.519, -0.401, 4.196], [-3.038, -1.394, 4.484], [0.0, -1.394, 4.484], [-4.557, -4.247, 5.065], [-1.519, -4.248, 5.065], [-3.038, -1.843, 6.294], [-0.0, -1.843, 6.294], [-4.556, -4.723, 6.802], [-1.517, -4.724, 6.802], [0.002, -5.696, 7.207], [-3.037, -5.695, 7.207], [-4.558, -1.484, 7.41], [-1.519, -1.485, 7.41], [-4.556, -3.389, 8.167], [-1.517, -3.39, 8.167], [-3.034, -1.344, 8.878], [0.006, -1.345, 8.878], [-3.036, -3.221, 9.473], [0.002, -3.221, 9.475], [-3.032, -5.069, 9.947], [0.006, -5.069, 9.947], [-1.514, -6.077, 10.102], [-4.552, -6.077, 10.1], [-1.506, -2.921, 10.901], [-4.545, -2.92, 10.901], [-3.027, -0.596, 11.807], [0.012, -0.596, 11.805], [-3.025, -2.563, 12.464], [0.014, -2.561, 12.47], [0.006, -4.454, 13.281], [-3.025, -4.454, 13.28], [-4.546, -5.81, 13.636], [-1.508, -5.82, 13.644], [-4.553, -1.688, 14.686], [-1.508, -1.688, 14.687], [-3.027, -3.792, 15.573], [0.012, -3.794, 15.577], [-3.024, -0.17, 16.604], [0.014, -0.17, 16.596], [-4.541, -2.43, 17.464], [-1.509, -2.428, 17.457], [-3.022, -4.578, 18.664], [0.02, -4.576, 18.67], [-3.02, -1.112, 19.538], [0.017, -1.118, 19.526], [-4.523, -3.267, 20.709], [-1.515, -3.275, 20.691], [-3.035, -5.502, 21.592], [0.037, -5.498, 21.598]]}, "structure_relaxed_in_r2scan": {"lattice_angstrom": [[-6.077, 0.0, 0.0], [1.519, -6.128, 0.0], [-0.074, 2.142, 38.269]], "species": ["Hf", "Hf", "Cu", "Cu", "Hf", "Hf", "O", "Hf", "Hf", "O", "O", "O", "O", "Ga", "Ga", "O", "O", "Ga", "Ga", "O", "O", "O", "O", "Ga", "Ga", "O", "O", "Ga", "Ga", "O", "O", "O", "O", "Ga", "Ga", "O", "O", "Ga", "Ga", "O", "O", "O", "O", "Ga", "Ga", "O", "O", "Ga", "Ga", "O", "O", "O", "O", "Ga", "Ga", "O", "O", "Ga", "Ga", "O", "O", "O", "O", "Ga", "Ga", "O", "O", "Ga", "Ga", "O", "O", "O", "O", "Ga", "Ga", "O", "O", "Ga", "Ga", "O", "O", "O", "O", "Ga", "Ga", "O", "O", "Ga", "Ga", "O", "O", "O", "O", "Hf", "Hf", "O", "O", "Hf", "Hf", "Cu", "Cu", "Hf", "Hf", "Hf", "Hf", "Cu", "Cu", "Hf", "Hf", "Hf", "Hf", "Cu", "Cu", "Hf", "Hf"], "cartesian_positions_angstrom": [[0.042, -3.859, -15.596], [-3.003, -3.845, -15.577], [-1.479, -6.094, -14.919], [1.503, -6.275, -14.576], [-1.547, -2.173, -13.425], [-4.519, -2.181, -13.454], [-3.048, -0.581, -12.915], [-0.054, -5.054, -12.646], [-3.0, -5.065, -12.632], [0.005, -2.895, -11.982], [-3.061, -3.014, -11.947], [0.017, -5.809, -10.72], [-3.058, -5.812, -10.712], [-0.002, -2.798, -10.104], [-3.044, -2.824, -10.088], [-1.514, -3.739, -9.708], [-4.57, -3.731, -9.688], [-1.518, -5.655, -9.527], [-4.562, -5.643, -9.509], [-0.005, -1.398, -8.872], [-3.036, -1.401, -8.883], [-3.036, -5.51, -8.081], [-0.006, -5.514, -8.078], [-4.559, -1.248, -7.412], [-1.519, -1.249, -7.409], [-1.52, -3.154, -7.066], [-4.557, -3.153, -7.06], [-0.001, -4.159, -6.798], [-3.038, -4.16, -6.795], [0.0, -0.908, -6.259], [-3.04, -0.911, -6.261], [-3.038, -4.636, -5.021], [-0.0, -4.634, -5.022], [0.0, -1.377, -4.484], [-3.038, -1.377, -4.484], [-4.557, -2.371, -4.196], [-1.519, -2.371, -4.196], [-4.557, -4.28, -3.866], [-1.519, -4.28, -3.866], [0.0, -0.043, -3.178], [-3.038, -0.043, -3.178], [-3.038, -4.115, -2.462], [0.0, -4.115, -2.462], [-3.038, -6.005, -1.775], [0.0, -6.005, -1.775], [-4.557, -1.787, -1.445], [-1.519, -1.787, -1.445], [-3.038, -2.78, -1.156], [0.0, -2.78, -1.156], [-4.557, -5.652, -0.616], [-1.519, -5.652, -0.616], [-3.038, -3.248, 0.616], [0.0, -3.248, 0.616], [-4.557, -6.119, 1.156], [-1.519, -6.119, 1.156], [-4.557, -0.985, 1.445], [-1.519, -0.985, 1.445], [-4.557, -2.894, 1.775], [-1.519, -2.894, 1.775], [-4.557, -4.785, 2.462], [-1.519, -4.785, 2.462], [-3.038, -2.729, 3.178], [0.0, -2.729, 3.178], [-3.038, -4.619, 3.866], [0.0, -4.619, 3.866], [-4.557, -0.401, 4.196], [-1.519, -0.401, 4.196], [-3.038, -1.394, 4.484], [0.0, -1.394, 4.484], [-4.557, -4.272, 5.024], [-1.519, -4.271, 5.024], [-3.036, -1.865, 6.256], [-0.0, -1.865, 6.256], [-4.556, -4.736, 6.8], [-1.518, -4.736, 6.8], [0.001, -5.731, 7.106], [-3.036, -5.731, 7.108], [-4.556, -1.52, 7.409], [-1.518, -1.519, 7.413], [-4.554, -3.4, 8.11], [-1.515, -3.402, 8.111], [-3.039, -1.346, 8.83], [0.006, -1.343, 8.824], [-3.034, -3.228, 9.514], [0.005, -3.232, 9.501], [-3.033, -5.111, 9.849], [0.005, -5.115, 9.844], [-1.514, -6.099, 10.096], [-4.552, -6.099, 10.094], [-1.507, -2.959, 10.78], [-4.557, -2.957, 10.777], [-3.026, -0.572, 11.801], [0.014, -0.572, 11.798], [-3.004, -2.542, 12.545], [0.03, -2.555, 12.516], [0.016, -4.413, 13.399], [-3.042, -4.414, 13.401], [-4.555, -5.855, 13.676], [-1.516, -5.828, 13.669], [-4.544, -1.578, 14.798], [-1.52, -1.579, 14.798], [-3.046, -3.78, 15.636], [-0.01, -3.774, 15.635], [-3.045, -0.137, 16.707], [-0.011, -0.128, 16.707], [-4.573, -2.389, 17.491], [-1.537, -2.378, 17.476], [-3.086, -4.518, 18.725], [-0.047, -4.522, 18.731], [-3.064, -1.005, 19.631], [-0.025, -1.004, 19.618], [-4.604, -3.158, 20.775], [-1.543, -3.174, 20.81], [-3.091, -5.387, 21.647], [-0.033, -5.407, 21.658]]}}], "notes_on_the_results": {"notes": ["in cells 1, 2 and 3 one or more of the contact's atoms have at least four O neighbours, as in their oxide, which the mixed layer's thickness can miss; the barrier is that of this reacted interface", "in cells 1, 2 and 3 the two interfaces together hold much more O than the semiconductor's formula gives, as the search could add and remove atoms; a real contact with less O to draw on could have another barrier", "at electron barriers under 0.31 eV the Fermi level is inside r²SCAN's own conduction band, whose electrons may hold the barrier up", "in 1 of its 3 cells the two crystals have mixed, so the interface isn't abrupt: the barrier there is that of the mixed layer found, and not of the contact's own crystal and face, and the interface energy includes the heat of that reaction, as far as this thin cell and short search let it go", "the search could add or remove atoms at the chemical potentials given, as if from a reservoir, and the interface energy includes what that gained; had the two crystals been their only source, with pure elements left over, the same cells would give −1.66 J/m², or less if those elements reacted in turn", "the valence edge is the highest level on the k-mesh, without spin–orbit coupling, so the gap and the hole barrier may be a little over this method's converged values"]}, "run_times": ["structure search with the learned potential PET-MAD, 3 runs (115 atoms): 486 to 660 s each on 16 vCPUs (AMD EPYC).", "r²SCAN relaxation, 3 runs (115 atoms): 246 to 567 s each on 16 vCPUs (AMD EPYC, Intel Xeon).", "r²SCAN single point (115 atoms): 508 s on 16 vCPUs (Intel Xeon).", "r²SCAN single point, 2 runs (115 atoms): 122 to 139 s each on 16 vCPUs (AMD EPYC, Intel Xeon)."]}